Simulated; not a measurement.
{"formula": "BaSr2O3", "space_group": "P-3m1", "property": "point defect", "of": {"defect": "F on O's site", "site": ["O", "2d", "1/3", "2/3", 0.8189]}, "method": {"name": "HSE06 supercell at one k-point, with the atoms held where r²SCAN left them after a search in PBEsol, and corrected for its size", "program": "VASP 6.6.1, with our DFT code for the band gap and the permittivities, and pydefect 0.10.1 for the correction", "known_error": "Twenty donors' levels were 0.13 eV from measured ones on average, but the eight deeper than 0.1 eV were 0.3 off and the worst 1.2."}, "notes": ["Charges from +1 to −1 were calculated, in a supercell of 54 atoms whose images lie 11.2 Å apart. There, at one mean-value k-point, away from Γ, VASP relaxed eleven defect structures with PBEsol, and then, with r²SCAN, the best at each charge that the defect held. A relaxation stops, often at its first step in the second functional, once it is predicted to gain under 4 meV more in the first or 8 meV in the second, and that gain is counted. One that runs out of steps may have up to 50 meV left. The size correction (after Kumagai and Oba) uses a static permittivity of 23 to 25 by axis. Of two sites it is on the one that is lowest at a charge of +1, by 0.05 eV in PBEsol. Its other charges were started only there, and on another site its levels may differ.", "Only the nearest neighbours are listed, so longer bonds may be left out.", "The remaining notes are on the crystal's structure and ground state.", "The gap in r²SCAN is typically 20 to 30% too narrow, by our tests."], "caution": "Some of these results are doubtful; see the notes after them.", "structure": {"cell": {"a": 3.731, "c": 9.195}, "sites": [["Ba", "1a", 0, 0, 0], ["Sr", "2d", "1/3", "2/3", 0.3404], ["O", "1b", 0, 0, 0.5], ["O", "2d", "1/3", "2/3", 0.8189]], "relaxed_in": "r²SCAN", "starting_structure": "a calculated one from the Open Quantum Materials Database"}, "values": {"host_band_gap_eV": 4.16, "stable_charges": [1, 0], "further_charges_may_be_stable": true, "transition_levels": [{"charges": "+1/0", "above_valence_band_eV": 4.14, "below_conduction_band_eV": 0.01, "kind": "shallow donor"}]}, "ground_state": {"method": "r²SCAN", "program": "our DFT code", "energy_above_hull_meV_per_atom": 20, "magnetic_order": "none"}, "notes_on_the_results": {"notes": ["VASP then ran HSE06 on two of the defect's structures and on the perfect cell, with the atoms held. Those are the states that were stable in r²SCAN or might become so, and the hybrid hasn't tested any other charge. The valence-band top is the perfect cell's highest level, moved by r²SCAN's step from its k-point to the true top, and the gap of 4.2 eV is HSE06's by our DFT code.", "As the Fermi level rises through the gap, the defect's charge goes from +1 to 0. (+1/0) is shallow: no deeper state of its electron was found, and a hydrogen-like model with a calculated band mass of 0.53 free-electron masses binds it by roughly 0.012 eV. No negative state was found to be stable in the gap.", "Counting from the valence-band top, the study from r²SCAN's energies, in the same gap, has (+1/0) shallow, about 0.012 eV from the conduction-band bottom by a hydrogen-like model.", "At a charge of +1, it has 3 Sr at 2.65 Å and 3 Ba at 2.85 Å, where O had 3 Sr at 2.61 Å and 3 Ba at 2.72 Å.", "In HSE06 some of the charge is in a band at a charge of 0, so that state is left out.", "At a charge of −1 the extra electrons spread widely from each of the search's usual starting structures that settled in PBEsol, whose conduction band lies too low. So four distorted starting structures were relaxed again at a k-point where that band lies 0.46 eV higher. None gave a settled structure with those electrons localised in the gap. A DX centre isn't ruled out.", "These further numbers aren't settled. A state at a charge of 0 isn't counted, since some of the charge is in a band. If it is counted, then by HSE06's own states, at +1 and 0, (+1/0) lies 0.12 eV below the conduction-band bottom. The energy of so spread an electron depends on the cell. At its one k-point, the perfect crystal's lowest empty level lies 0.18 eV above the conduction-band bottom, and the electron gains up to 0.13 eV by exchange with itself.", "A shallow level's depth isn't the hybrid's own, since the model takes its mass and permittivity from the study in r²SCAN. HSE06 often makes so wide a gap too narrow, by a few tenths of an eV or, in the widest, by over 2 eV, so levels may lie further from one edge or both than is given, and one just inside the true gap may be missed."]}, "run_times": {"this_property": ["Our DFT code, r²SCAN single point (6 atoms, 72 k-points): 3 s on 4 vCPUs (Intel Xeon 6975P-C).", "Our DFT code, HSE06 single point with band energies (6 atoms, 50 k-points, bands at 1 k-point): 14 s on 16 vCPUs (AMD EPYC).", "Our DFT code, r²SCAN single point with band energies (6 atoms, 243 k-points, bands at 4 k-points): 5 s on 4 vCPUs (Intel Xeon 6975P-C).", "Our DFT code, r²SCAN DFPT Γ-point phonons, permittivity and Born charges with their ground state (6 atoms, 72 k-points, further k-points of its own for the field's response): 23 s on 4 vCPUs (Intel Xeon Platinum 8488C).", "pydefect, finite-size charge corrections, 11 runs: 2 to 3 s each on 4 vCPUs, summing to 23 s.", "Its runs, timed or not, include those on the perfect crystal, and the semilocal search for the defect's structures."]}}